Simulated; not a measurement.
{"material": "amorphous Ge₀.₈Ga₀.₂O₁.₉ on GaN", "family": "amorphous insulators on GaN and silicon carbide", "design": {"channel": "GaN", "host": "Ge", "guest": "Ga", "share": 0.2, "nitrogen": 0}, "what": "one periodic stack of amorphous Ge₀.₈Ga₀.₂O₁.₉ and GaN(0001), with two interfaces", "formula": "Ga128Ge32H18N120O85", "method": "Quenched from the melt with the learned potential PET-MAD, and partly relaxed in r²SCAN with the channel's inner planes held. The barriers use this stack's line-up, HSE06 edges for the channel, and dielectric-dependent PBE0 edges for the vibrating glass. The channel is two mirrored halves, whose backs are capped with hydrogen and face each other across a gap.", "check_against_measurements": {"summary": "Barriers for holes were compared with 18 photoemission values from three groups, mostly of simple oxides on GaN. A change of insulator within one group's values was 0.63 eV off, against 1.03 eV for predicting no change, but among the metal oxides alone it was hardly better than predicting no change. Barriers for electrons failed the same check (1.6 eV off, no better than no change), and oxynitrides, the interface's own dipole and the other properties are unchecked.", "properties": {"barrier for holes": {"bar": "missed, with an error in a change of 0.63 eV, where 0.5 was allowed and predicting no change gives 1.03", "least_change_taken_as_resolved": "0.65 eV"}}, "failed": {"barrier for electrons": "an error in a change of 1.63 eV, against a bar of 0.50 and 1.60 for predicting no change"}}, "known_limit": "Against 12 measured cases on GaN and SiC, ten of this method's conduction edges were within about 0.8 eV, as often high as low. MgO's was about 3 eV too low, and that of an oxide of Al and Ti 1.5 eV too high. So a change in the barrier for electrons between insulators was no better than predicting none.", "caveats": ["By our own rule, a cell is partly crystallised if its cations' strongest Bragg peak is over half a perfect crystal's. Glassy ones have 0.15 to 0.4 of it, and some lie between.", "The hybrid's gaps of these glasses can miss those of real films by about 2 eV either way. Silica's is 9.9 eV against a measured 8.9 (Afanas'ev and Stesmans, 2000), and MgO's barriers on GaN are 2.3 eV for holes and 0.1 for electrons, against a measured 1.2 and 2.8 (Supardan and colleagues, 2019)."], "quench_ps": 14.1, "partly_crystallised": false, "strongest_bragg_peak_of_the_cations": 0.24, "barriers_ev": {"electrons": 2.251, "holes": 1.073}, "r2scan_gap_at_one_k_point_ev": 0.671, "largest_force_left_ev_angstrom": 0.071, "structure_from_learned_potential": {"lattice_angstrom": [[9.567, 5.524, 0.0], [-9.567, 5.524, 0.0], [0.0, 0.0, 48.023]], "sites_fractional": [["Ga", 0.0025, 0.4937, 0.5835], ["Ga", 0.1665, 0.8285, 0.5836], ["Ga", 0.9988, 0.9985, 0.5821], ["Ga", 0.1653, 0.3263, 0.5822], ["Ga", 0.3339, 0.6669, 0.5836], ["Ga", 0.3339, 0.1624, 0.5859], ["Ga", 0.4966, 0.4975, 0.5823], ["Ga", 0.6668, 0.8307, 0.5846], ["Ga", 0.507, 0.9991, 0.5854], ["Ga", 0.6548, 0.3218, 0.5856], ["Ga", 0.8341, 0.665, 0.5869], ["Ga", 0.8345, 0.1708, 0.5839], ["N", 0.1657, 0.6626, 0.5704], ["N", 0.3368, 0.9965, 0.5725], ["N", 0.1702, 0.1621, 0.5701], ["N", 0.3282, 0.4995, 0.5701], ["N", 0.5002, 0.8311, 0.5707], ["N", 0.496, 0.3295, 0.5703], ["N", 0.668, 0.6635, 0.5713], ["N", 0.8308, 0.0008, 0.5712], ["N", 0.6651, 0.1644, 0.5702], ["N", 0.8304, 0.4922, 0.5738], ["N", 0.999, 0.8278, 0.5708], ["N", 0.0001, 0.3311, 0.5694], ["Ga", 0.1668, 0.6661, 0.5299], ["Ga", 0.3346, 0.0002, 0.531], ["Ga", 0.1679, 0.1661, 0.5299], ["Ga", 0.3324, 0.5003, 0.5298], ["Ga", 0.5002, 0.8336, 0.5303], ["Ga", 0.4993, 0.3321, 0.5301], ["Ga", 0.6675, 0.6665, 0.5306], ["Ga", 0.8324, 0.0003, 0.5304], ["Ga", 0.6662, 0.1664, 0.5302], ["Ga", 0.8323, 0.4986, 0.5315], ["Ga", 0.9994, 0.8316, 0.5303], ["Ga", 0.9996, 0.333, 0.5295], ["N", 0.0, 0.5, 0.5168], ["N", 0.1667, 0.8333, 0.5168], ["N", 0.0, 0.0, 0.5168], ["N", 0.1667, 0.3333, 0.5168], ["N", 0.3333, 0.6667, 0.5168], ["N", 0.3333, 0.1667, 0.5168], ["N", 0.5, 0.5, 0.5168], ["N", 0.6667, 0.8333, 0.5168], ["N", 0.5, 0.0, 0.5168], ["N", 0.6667, 0.3333, 0.5168], ["N", 0.8333, 0.6667, 0.5168], ["N", 0.8333, 0.1667, 0.5168], ["Ga", 0.0, 0.5, 0.4761], ["Ga", 0.1667, 0.8333, 0.4761], ["Ga", 0.0, 0.0, 0.4761], ["Ga", 0.1667, 0.3333, 0.4761], ["Ga", 0.3333, 0.6667, 0.4761], ["Ga", 0.3333, 0.1667, 0.4761], ["Ga", 0.5, 0.5, 0.4761], ["Ga", 0.6667, 0.8333, 0.4761], ["Ga", 0.5, 0.0, 0.4761], ["Ga", 0.6667, 0.3333, 0.4761], ["Ga", 0.8333, 0.6667, 0.4761], ["Ga", 0.8333, 0.1667, 0.4761], ["N", 0.1667, 0.6667, 0.4628], ["N", 0.3333, 1.0, 0.4628], ["N", 0.1667, 0.1667, 0.4628], ["N", 0.3333, 0.5, 0.4628], ["N", 0.5, 0.8333, 0.4628], ["N", 0.5, 0.3333, 0.4628], ["N", 0.6667, 0.6667, 0.4628], ["N", 0.8333, 1.0, 0.4628], ["N", 0.6667, 0.1667, 0.4628], ["N", 0.8333, 0.5, 0.4628], ["N", 0.0, 0.8333, 0.4628], ["N", 1.0, 0.3333, 0.4628], ["Ga", 0.1667, 0.6667, 0.422], ["Ga", 0.3333, 1.0, 0.422], ["Ga", 0.1667, 0.1667, 0.422], ["Ga", 0.3333, 0.5, 0.422], ["Ga", 0.5, 0.8333, 0.422], ["Ga", 0.5, 0.3333, 0.422], ["Ga", 0.6667, 0.6667, 0.422], ["Ga", 0.8333, 1.0, 0.422], ["Ga", 0.6667, 0.1667, 0.422], ["Ga", 0.8333, 0.5, 0.422], ["Ga", 0.0, 0.8333, 0.422], ["Ga", 1.0, 0.3333, 0.422], ["N", 0.0, 0.5, 0.4087], ["N", 0.1667, 0.8333, 0.4087], ["N", 0.0, 0.0, 0.4087], ["N", 0.1667, 0.3333, 0.4087], ["N", 0.3333, 0.6667, 0.4087], ["N", 0.3333, 0.1667, 0.4087], ["N", 0.5, 0.5, 0.4087], ["N", 0.6667, 0.8333, 0.4087], ["N", 0.5, 0.0, 0.4087], ["N", 0.6667, 0.3333, 0.4087], ["N", 0.8333, 0.6667, 0.4087], ["N", 0.8333, 0.1667, 0.4087], ["Ga", 0.0, 0.5, 0.3679], ["Ga", 0.1667, 0.8333, 0.3679], ["Ga", 0.0, 0.0, 0.3679], ["Ga", 0.1667, 0.3333, 0.3679], ["Ga", 0.3333, 0.6667, 0.3679], ["Ga", 0.3333, 0.1667, 0.3679], ["Ga", 0.5, 0.5, 0.3679], ["Ga", 0.6667, 0.8333, 0.3679], ["Ga", 0.5, 0.0, 0.3679], ["Ga", 0.6667, 0.3333, 0.3679], ["Ga", 0.8333, 0.6667, 0.3679], ["Ga", 0.8333, 0.1667, 0.3679], ["N", 0.1667, 0.6667, 0.3546], ["N", 0.3333, 1.0, 0.3546], ["N", 0.1667, 0.1667, 0.3546], ["N", 0.3333, 0.5, 0.3546], ["N", 0.5, 0.8333, 0.3546], ["N", 0.5, 0.3333, 0.3546], ["N", 0.6667, 0.6667, 0.3546], ["N", 0.8333, 1.0, 0.3546], ["N", 0.6667, 0.1667, 0.3546], ["N", 0.8333, 0.5, 0.3546], ["N", 0.0, 0.8333, 0.3546], ["N", 1.0, 0.3333, 0.3546], ["H", 0.3333, 1.0, 0.3334], ["H", 0.1667, 0.1667, 0.3334], ["H", 0.3333, 0.5, 0.3334], ["H", 0.5, 0.8333, 0.3334], ["H", 0.6667, 0.6667, 0.3334], ["H", 0.6667, 0.1667, 0.3334], ["H", 0.8333, 0.5, 0.3334], ["H", 0.0, 0.8333, 0.3334], ["H", 1.0, 0.3333, 0.3334], ["Ga", 0.0046, 0.5117, 0.9973], ["Ga", 0.1716, 0.8394, 1.0], ["Ga", 0.0052, 0.9979, 0.0056], ["Ga", 0.1686, 0.3374, 0.9982], ["Ga", 0.3306, 0.6633, 0.0002], ["Ga", 0.3392, 0.1704, 0.999], ["Ga", 0.5064, 0.501, 0.0013], ["Ga", 0.6631, 0.8294, 0.001], ["Ga", 0.501, 0.997, 0.9992], ["Ga", 0.6686, 0.3346, 0.9999], ["Ga", 0.8376, 0.6689, 0.0017], ["Ga", 0.8357, 0.1716, 0.0059], ["N", 0.1711, 0.672, 0.0138], ["N", 0.3395, 0.0059, 0.0131], ["N", 0.1682, 0.1695, 0.0122], ["N", 0.3366, 0.4986, 0.0127], ["N", 0.4988, 0.8287, 0.014], ["N", 0.5038, 0.3352, 0.0145], ["N", 0.67, 0.6688, 0.0145], ["N", 0.8348, 0.0003, 0.0114], ["N", 0.6674, 0.1665, 0.0135], ["N", 0.8349, 0.5006, 0.0131], ["N", 0.0018, 0.8333, 0.0157], ["N", 0.0017, 0.34, 0.0128], ["Ga", 0.1672, 0.6673, 0.0539], ["Ga", 0.3341, 0.0009, 0.0536], ["Ga", 0.1691, 0.169, 0.054], ["Ga", 0.3343, 0.5004, 0.0538], ["Ga", 0.4989, 0.8324, 0.0542], ["Ga", 0.5007, 0.3336, 0.0544], ["Ga", 0.6669, 0.6663, 0.0547], ["Ga", 0.8324, 0.9989, 0.0551], ["Ga", 0.6646, 0.1666, 0.0546], ["Ga", 0.8339, 0.4996, 0.0537], ["Ga", 0.0005, 0.8319, 0.0556], ["Ga", 0.0022, 0.3368, 0.0541], ["N", 0.0, 0.5, 0.0674], ["N", 0.1667, 0.8333, 0.0674], ["N", 0.0, 0.0, 0.0674], ["N", 0.1667, 0.3333, 0.0674], ["N", 0.3333, 0.6667, 0.0674], ["N", 0.3333, 0.1667, 0.0674], ["N", 0.5, 0.5, 0.0674], ["N", 0.6667, 0.8333, 0.0674], ["N", 0.5, 0.0, 0.0674], ["N", 0.6667, 0.3333, 0.0674], ["N", 0.8333, 0.6667, 0.0674], ["N", 0.8333, 0.1667, 0.0674], ["Ga", 0.0, 0.5, 0.1082], ["Ga", 0.1667, 0.8333, 0.1082], ["Ga", 0.0, 0.0, 0.1082], ["Ga", 0.1667, 0.3333, 0.1082], ["Ga", 0.3333, 0.6667, 0.1082], ["Ga", 0.3333, 0.1667, 0.1082], ["Ga", 0.5, 0.5, 0.1082], ["Ga", 0.6667, 0.8333, 0.1082], ["Ga", 0.5, 0.0, 0.1082], ["Ga", 0.6667, 0.3333, 0.1082], ["Ga", 0.8333, 0.6667, 0.1082], ["Ga", 0.8333, 0.1667, 0.1082], ["N", 0.1667, 0.6667, 0.1215], ["N", 0.3333, 1.0, 0.1215], ["N", 0.1667, 0.1667, 0.1215], ["N", 0.3333, 0.5, 0.1215], ["N", 0.5, 0.8333, 0.1215], ["N", 0.5, 0.3333, 0.1215], ["N", 0.6667, 0.6667, 0.1215], ["N", 0.8333, 1.0, 0.1215], ["N", 0.6667, 0.1667, 0.1215], ["N", 0.8333, 0.5, 0.1215], ["N", 0.0, 0.8333, 0.1215], ["N", 1.0, 0.3333, 0.1215], ["Ga", 0.1667, 0.6667, 0.1622], ["Ga", 0.3333, 1.0, 0.1622], ["Ga", 0.1667, 0.1667, 0.1622], ["Ga", 0.3333, 0.5, 0.1622], ["Ga", 0.5, 0.8333, 0.1622], ["Ga", 0.5, 0.3333, 0.1622], ["Ga", 0.6667, 0.6667, 0.1622], ["Ga", 0.8333, 1.0, 0.1622], ["Ga", 0.6667, 0.1667, 0.1622], ["Ga", 0.8333, 0.5, 0.1622], ["Ga", 0.0, 0.8333, 0.1622], ["Ga", 1.0, 0.3333, 0.1622], ["N", 0.0, 0.5, 0.1756], ["N", 0.1667, 0.8333, 0.1756], ["N", 0.0, 0.0, 0.1756], ["N", 0.1667, 0.3333, 0.1756], ["N", 0.3333, 0.6667, 0.1756], ["N", 0.3333, 0.1667, 0.1756], ["N", 0.5, 0.5, 0.1756], ["N", 0.6667, 0.8333, 0.1756], ["N", 0.5, 0.0, 0.1756], ["N", 0.6667, 0.3333, 0.1756], ["N", 0.8333, 0.6667, 0.1756], ["N", 0.8333, 0.1667, 0.1756], ["Ga", 0.0, 0.5, 0.2163], ["Ga", 0.1667, 0.8333, 0.2163], ["Ga", 0.0, 0.0, 0.2163], ["Ga", 0.1667, 0.3333, 0.2163], ["Ga", 0.3333, 0.6667, 0.2163], ["Ga", 0.3333, 0.1667, 0.2163], ["Ga", 0.5, 0.5, 0.2163], ["Ga", 0.6667, 0.8333, 0.2163], ["Ga", 0.5, 0.0, 0.2163], ["Ga", 0.6667, 0.3333, 0.2163], ["Ga", 0.8333, 0.6667, 0.2163], ["Ga", 0.8333, 0.1667, 0.2163], ["N", 0.1667, 0.6667, 0.2297], ["N", 0.3333, 1.0, 0.2297], ["N", 0.1667, 0.1667, 0.2297], ["N", 0.3333, 0.5, 0.2297], ["N", 0.5, 0.8333, 0.2297], ["N", 0.5, 0.3333, 0.2297], ["N", 0.6667, 0.6667, 0.2297], ["N", 0.8333, 1.0, 0.2297], ["N", 0.6667, 0.1667, 0.2297], ["N", 0.8333, 0.5, 0.2297], ["N", 0.0, 0.8333, 0.2297], ["N", 1.0, 0.3333, 0.2297], ["H", 0.3333, 1.0, 0.2509], ["H", 0.1667, 0.1667, 0.2509], ["H", 0.3333, 0.5, 0.2509], ["H", 0.5, 0.8333, 0.2509], ["H", 0.6667, 0.6667, 0.2509], ["H", 0.6667, 0.1667, 0.2509], ["H", 0.8333, 0.5, 0.2509], ["H", 0.0, 0.8333, 0.2509], ["H", 1.0, 0.3333, 0.2509], ["O", 0.8143, 0.932, 0.8592], ["O", 0.1499, 0.8812, 0.9649], ["O", 0.1355, 0.4687, 0.7167], ["O", 0.7697, 0.6355, 0.6833], ["Ge", 0.8203, 0.5014, 0.8018], ["O", 0.2945, 0.5872, 0.8487], ["Ge", 0.5213, 0.856, 0.7075], ["Ge", 0.1657, 0.6732, 0.6408], ["O", 0.4031, 0.4718, 0.8082], ["O", 0.8158, 0.3997, 0.8298], ["O", 0.4858, 0.825, 0.9098], ["O", 0.5583, 0.9835, 0.6233], ["O", 0.0104, 0.9277, 0.9009], ["O", 0.8097, 0.8258, 0.8059], ["Ge", 0.1193, 0.0838, 0.8813], ["O", 0.8329, 0.6993, 0.8596], ["Ge", 0.0945, 0.3685, 0.6416], ["Ge", 0.0608, 0.5356, 0.6922], ["O", 0.6175, 0.193, 0.6665], ["O", 0.1626, 0.8039, 0.6219], ["O", 0.5613, 0.5124, 0.9624], ["O", 0.3869, 0.7253, 0.7261], ["O", 0.2165, 0.0503, 0.8574], ["Ge", 0.2173, 0.4946, 0.9384], ["Ge", 0.8901, 0.1061, 0.8474], ["O", 0.8259, 0.4313, 0.7691], ["O", 0.0392, 0.175, 0.869], ["Ge", 0.6957, 0.6761, 0.9473], ["Ga", 0.8204, 0.1259, 0.7848], ["Ge", 0.2282, 0.0888, 0.6958], ["O", 0.2198, 0.6547, 0.6742], ["O", 0.8159, 0.6374, 0.6243], ["O", 0.9846, 0.3527, 0.6708], ["Ge", 0.6938, 0.1224, 0.6427], ["O", 0.2462, 0.426, 0.6615], ["O", 0.6538, 0.3197, 0.962], ["Ge", 0.8955, 0.1927, 0.6927], ["O", 0.2102, 0.764, 0.9157], ["O", 0.3451, 0.6991, 0.6238], ["Ga", 0.6339, 0.6662, 0.6945], ["Ge", 0.122, 0.7354, 0.7862], ["O", 0.1002, 0.4743, 0.9126], ["O", 0.2594, 0.3939, 0.752], ["O", 0.4634, 0.3474, 0.6657], ["O", 0.3317, 0.6529, 0.9607], ["O", 0.7926, 0.2355, 0.7132], ["O", 0.6811, 0.1466, 0.7994], ["O", 0.2973, 0.2298, 0.7186], ["Ga", 0.3891, 0.0742, 0.8624], ["O", 0.9704, 0.2955, 0.7599], ["O", 0.6412, 0.7917, 0.9618], ["O", 0.5105, 0.6352, 0.6628], ["O", 0.9398, 0.1477, 0.8132], ["Ge", 0.5418, 0.5119, 0.7851], ["O", 0.9753, 0.97, 0.6191], ["Ga", 0.4937, 0.8172, 0.9466], ["O", 0.5353, 0.1931, 0.8429], ["Ge", 0.3733, 0.8833, 0.8999], ["Ge", 0.8819, 0.7555, 0.8933], ["O", 0.5833, 0.3045, 0.7159], ["O", 0.1316, 0.946, 0.7166], ["O", 0.0285, 0.5678, 0.9617], ["Ge", 0.4217, 0.5419, 0.8412], ["O", 0.0946, 0.2561, 0.6175], ["O", 0.1402, 0.3578, 0.9621], ["O", 0.3931, 0.4094, 0.865], ["Ge", 0.6169, 0.1772, 0.7047], ["O", 0.0341, 0.857, 0.663], ["O", 0.5267, 0.0107, 0.7187], ["O", 0.1419, 0.1271, 0.6691], ["O", 0.579, 0.6918, 0.8471], ["O", 0.3572, 0.2279, 0.9631], ["O", 0.162, 0.8933, 0.771], ["O", 0.4204, 0.435, 0.6163], ["O", 0.9855, 0.594, 0.6614], ["O", 0.8493, 0.7105, 0.9642], ["O", 0.4954, 0.8713, 0.671], ["O", 0.584, 0.6608, 0.7662], ["O", 0.2602, 0.7774, 0.8096], ["Ge", 0.4662, 0.3558, 0.7281], ["O", 0.4177, 0.0561, 0.9003], ["Ge", 0.4481, 0.1969, 0.6488], ["O", 0.8258, 0.2327, 0.62], ["O", 0.6655, 0.831, 0.7083], ["Ge", 0.2469, 0.7132, 0.8427], ["Ga", 0.0607, 0.728, 0.9437], ["O", 0.3576, 0.8706, 0.8622], ["Ge", 0.0947, 0.2487, 0.7452], ["O", 0.7625, 0.9869, 0.7606], ["Ga", 0.0756, 0.6033, 0.8949], ["Ge", 0.6962, 0.2186, 0.832], ["Ge", 0.7569, 0.7804, 0.8391], ["Ge", 0.5116, 0.7873, 0.6419], ["O", 0.9417, 0.5229, 0.7177], ["O", 0.0855, 0.5052, 0.6216], ["O", 0.7227, 0.7051, 0.9123], ["O", 0.0126, 0.1701, 0.7123], ["Ge", 0.8915, 0.6879, 0.657], ["O", 0.4819, 0.5136, 0.7137], ["O", 0.7869, 0.0747, 0.6671], ["O", 0.3604, 0.4959, 0.9217], ["O", 0.4982, 0.3684, 0.7634], ["O", 0.5524, 0.2284, 0.6186], ["O", 0.2289, 0.2038, 0.9069], ["Ge", 0.5176, 0.3325, 0.9474], ["Ga", 0.7543, 0.8247, 0.7695], ["Ge", 0.4114, 0.4595, 0.651], ["O", 0.8883, 0.8066, 0.75], ["O", 0.0854, 0.6423, 0.859], ["Ge", 0.3662, 0.371, 0.8999], ["O", 0.0871, 0.1036, 0.7616], ["O", 0.7734, 0.1628, 0.8576], ["Ge", 0.9747, 0.4607, 0.75], ["O", 0.2838, 0.1092, 0.6251], ["O", 0.9443, 0.6525, 0.9111], ["O", 0.3575, 0.073, 0.6764], ["O", 0.6743, 0.5211, 0.8067], ["O", 0.1211, 0.6026, 0.7656], ["Ga", 0.322, 0.5419, 0.7284], ["O", 0.518, 0.3695, 0.9127], ["Ge", 0.0589, 0.9384, 0.75], ["O", 0.5243, 0.9746, 0.9633], ["O", 0.9682, 0.6663, 0.8054], ["O", 0.6484, 0.8013, 0.6222], ["Ge", 0.1065, 0.008, 0.642]]}, "structure_after_r2scan": {"lattice_angstrom": [[9.567, 5.524, 0.0], [-9.567, 5.524, 0.0], [0.0, 0.0, 48.023]], "sites_fractional": [["Ga", 0.0023, 0.4941, 0.5836], ["Ga", 0.1661, 0.8296, 0.5836], ["Ga", 0.9982, 0.9994, 0.5823], ["Ga", 0.1656, 0.3269, 0.5828], ["Ga", 0.3334, 0.6676, 0.5836], ["Ga", 0.3361, 0.1637, 0.5866], ["Ga", 0.4957, 0.4984, 0.5825], ["Ga", 0.6661, 0.8311, 0.5845], ["Ga", 0.5065, 0.9999, 0.5854], ["Ga", 0.6535, 0.322, 0.5855], ["Ga", 0.8333, 0.6651, 0.5866], ["Ga", 0.8331, 0.1712, 0.5841], ["N", 0.1652, 0.6632, 0.5704], ["N", 0.3365, 0.9973, 0.5725], ["N", 0.1706, 0.163, 0.5705], ["N", 0.3274, 0.5002, 0.5701], ["N", 0.4996, 0.8318, 0.5706], ["N", 0.4958, 0.3318, 0.5701], ["N", 0.6674, 0.664, 0.5713], ["N", 0.8299, 0.0014, 0.5712], ["N", 0.6644, 0.1651, 0.5702], ["N", 0.8301, 0.4923, 0.5738], ["N", 0.9986, 0.8289, 0.5709], ["N", 0.9998, 0.3311, 0.5697], ["Ga", 0.1668, 0.6662, 0.53], ["Ga", 0.3346, 0.0005, 0.5311], ["Ga", 0.1682, 0.1664, 0.5302], ["Ga", 0.3322, 0.5003, 0.5299], ["Ga", 0.5001, 0.8336, 0.5303], ["Ga", 0.4992, 0.3325, 0.5301], ["Ga", 0.6673, 0.6665, 0.5306], ["Ga", 0.8323, 0.0005, 0.5305], ["Ga", 0.666, 0.1665, 0.5302], ["Ga", 0.8322, 0.4986, 0.5315], ["Ga", 0.9994, 0.832, 0.5304], ["Ga", 0.9997, 0.333, 0.5297], ["N", 0.0, 0.5, 0.5168], ["N", 0.1667, 0.8333, 0.5168], ["N", 0.0, 0.0, 0.5168], ["N", 0.1667, 0.3333, 0.5168], ["N", 0.3333, 0.6667, 0.5168], ["N", 0.3333, 0.1667, 0.5168], ["N", 0.5, 0.5, 0.5168], ["N", 0.6667, 0.8333, 0.5168], ["N", 0.5, 0.0, 0.5168], ["N", 0.6667, 0.3333, 0.5168], ["N", 0.8333, 0.6667, 0.5168], ["N", 0.8333, 0.1667, 0.5168], ["Ga", 0.0, 0.5, 0.4761], ["Ga", 0.1667, 0.8333, 0.4761], ["Ga", 0.0, 0.0, 0.4761], ["Ga", 0.1667, 0.3333, 0.4761], ["Ga", 0.3333, 0.6667, 0.4761], ["Ga", 0.3333, 0.1667, 0.4761], ["Ga", 0.5, 0.5, 0.4761], ["Ga", 0.6667, 0.8333, 0.4761], ["Ga", 0.5, 0.0, 0.4761], ["Ga", 0.6667, 0.3333, 0.4761], ["Ga", 0.8333, 0.6667, 0.4761], ["Ga", 0.8333, 0.1667, 0.4761], ["N", 0.1667, 0.6667, 0.4628], ["N", 0.3333, 1.0, 0.4628], ["N", 0.1667, 0.1667, 0.4628], ["N", 0.3333, 0.5, 0.4628], ["N", 0.5, 0.8333, 0.4628], ["N", 0.5, 0.3333, 0.4628], ["N", 0.6667, 0.6667, 0.4628], ["N", 0.8333, 1.0, 0.4628], ["N", 0.6667, 0.1667, 0.4628], ["N", 0.8333, 0.5, 0.4628], ["N", 0.0, 0.8333, 0.4628], ["N", 1.0, 0.3333, 0.4628], ["Ga", 0.1667, 0.6667, 0.422], ["Ga", 0.3333, 1.0, 0.422], ["Ga", 0.1667, 0.1667, 0.422], ["Ga", 0.3333, 0.5, 0.422], ["Ga", 0.5, 0.8333, 0.422], ["Ga", 0.5, 0.3333, 0.422], ["Ga", 0.6667, 0.6667, 0.422], ["Ga", 0.8333, 1.0, 0.422], ["Ga", 0.6667, 0.1667, 0.422], ["Ga", 0.8333, 0.5, 0.422], ["Ga", 0.0, 0.8333, 0.422], ["Ga", 1.0, 0.3333, 0.422], ["N", 0.0, 0.5, 0.4087], ["N", 0.1667, 0.8333, 0.4087], ["N", 0.0, 0.0, 0.4087], ["N", 0.1667, 0.3333, 0.4087], ["N", 0.3333, 0.6667, 0.4087], ["N", 0.3333, 0.1667, 0.4087], ["N", 0.5, 0.5, 0.4087], ["N", 0.6667, 0.8333, 0.4087], ["N", 0.5, 0.0, 0.4087], ["N", 0.6667, 0.3333, 0.4087], ["N", 0.8333, 0.6667, 0.4087], ["N", 0.8333, 0.1667, 0.4087], ["Ga", 0.0, 0.5, 0.3679], ["Ga", 0.1667, 0.8333, 0.3679], ["Ga", 0.0, 0.0, 0.3679], ["Ga", 0.1667, 0.3333, 0.3679], ["Ga", 0.3333, 0.6667, 0.3679], ["Ga", 0.3333, 0.1667, 0.3679], ["Ga", 0.5, 0.5, 0.3679], ["Ga", 0.6667, 0.8333, 0.3679], ["Ga", 0.5, 0.0, 0.3679], ["Ga", 0.6667, 0.3333, 0.3679], ["Ga", 0.8333, 0.6667, 0.3679], ["Ga", 0.8333, 0.1667, 0.3679], ["N", 0.1667, 0.6667, 0.3546], ["N", 0.3333, 1.0, 0.3546], ["N", 0.1667, 0.1667, 0.3546], ["N", 0.3333, 0.5, 0.3546], ["N", 0.5, 0.8333, 0.3546], ["N", 0.5, 0.3333, 0.3546], ["N", 0.6667, 0.6667, 0.3546], ["N", 0.8333, 1.0, 0.3546], ["N", 0.6667, 0.1667, 0.3546], ["N", 0.8333, 0.5, 0.3546], ["N", 0.0, 0.8333, 0.3546], ["N", 1.0, 0.3333, 0.3546], ["H", 0.3333, 1.0, 0.3334], ["H", 0.1667, 0.1667, 0.3334], ["H", 0.3333, 0.5, 0.3334], ["H", 0.5, 0.8333, 0.3334], ["H", 0.6667, 0.6667, 0.3334], ["H", 0.6667, 0.1667, 0.3334], ["H", 0.8333, 0.5, 0.3334], ["H", 0.0, 0.8333, 0.3334], ["H", 1.0, 0.3333, 0.3334], ["Ga", 0.0043, 0.5147, 0.9969], ["Ga", 0.1708, 0.8406, 0.9996], ["Ga", 0.0057, 0.9969, 0.004], ["Ga", 0.1684, 0.3392, 0.9977], ["Ga", 0.3309, 0.6653, 0.9997], ["Ga", 0.338, 0.1713, 0.9987], ["Ga", 0.5055, 0.5016, 0.0009], ["Ga", 0.6623, 0.83, 0.0005], ["Ga", 0.5004, 0.9986, 0.999], ["Ga", 0.6673, 0.3351, 0.9992], ["Ga", 0.8365, 0.6697, 0.0012], ["Ga", 0.836, 0.1726, 0.0053], ["N", 0.1718, 0.6737, 0.0137], ["N", 0.3389, 0.0071, 0.0131], ["N", 0.1668, 0.1702, 0.0119], ["N", 0.3367, 0.5004, 0.0126], ["N", 0.4991, 0.8305, 0.0138], ["N", 0.5033, 0.3363, 0.0143], ["N", 0.669, 0.6695, 0.0143], ["N", 0.8354, 0.001, 0.0112], ["N", 0.6675, 0.1678, 0.0133], ["N", 0.8334, 0.5012, 0.0129], ["N", 0.0006, 0.833, 0.0156], ["N", 0.0015, 0.3417, 0.0125], ["Ga", 0.1674, 0.6678, 0.0537], ["Ga", 0.334, 0.001, 0.0535], ["Ga", 0.1686, 0.1688, 0.0537], ["Ga", 0.3344, 0.5007, 0.0535], ["Ga", 0.4987, 0.8324, 0.054], ["Ga", 0.5007, 0.3338, 0.0541], ["Ga", 0.6668, 0.6663, 0.0544], ["Ga", 0.8327, 0.9988, 0.0547], ["Ga", 0.6647, 0.1669, 0.0543], ["Ga", 0.8336, 0.4996, 0.0534], ["Ga", 0.0003, 0.8319, 0.0553], ["Ga", 0.0021, 0.3371, 0.0538], ["N", 0.0, 0.5, 0.0674], ["N", 0.1667, 0.8333, 0.0674], ["N", 0.0, 0.0, 0.0674], ["N", 0.1667, 0.3333, 0.0674], ["N", 0.3333, 0.6667, 0.0674], ["N", 0.3333, 0.1667, 0.0674], ["N", 0.5, 0.5, 0.0674], ["N", 0.6667, 0.8333, 0.0674], ["N", 0.5, 0.0, 0.0674], ["N", 0.6667, 0.3333, 0.0674], ["N", 0.8333, 0.6667, 0.0674], ["N", 0.8333, 0.1667, 0.0674], ["Ga", 0.0, 0.5, 0.1082], ["Ga", 0.1667, 0.8333, 0.1082], ["Ga", 0.0, 0.0, 0.1082], ["Ga", 0.1667, 0.3333, 0.1082], ["Ga", 0.3333, 0.6667, 0.1082], ["Ga", 0.3333, 0.1667, 0.1082], ["Ga", 0.5, 0.5, 0.1082], ["Ga", 0.6667, 0.8333, 0.1082], ["Ga", 0.5, 0.0, 0.1082], ["Ga", 0.6667, 0.3333, 0.1082], ["Ga", 0.8333, 0.6667, 0.1082], ["Ga", 0.8333, 0.1667, 0.1082], ["N", 0.1667, 0.6667, 0.1215], ["N", 0.3333, 1.0, 0.1215], ["N", 0.1667, 0.1667, 0.1215], ["N", 0.3333, 0.5, 0.1215], ["N", 0.5, 0.8333, 0.1215], ["N", 0.5, 0.3333, 0.1215], ["N", 0.6667, 0.6667, 0.1215], ["N", 0.8333, 1.0, 0.1215], ["N", 0.6667, 0.1667, 0.1215], ["N", 0.8333, 0.5, 0.1215], ["N", 0.0, 0.8333, 0.1215], ["N", 1.0, 0.3333, 0.1215], ["Ga", 0.1667, 0.6667, 0.1622], ["Ga", 0.3333, 1.0, 0.1622], ["Ga", 0.1667, 0.1667, 0.1622], ["Ga", 0.3333, 0.5, 0.1622], ["Ga", 0.5, 0.8333, 0.1622], ["Ga", 0.5, 0.3333, 0.1622], ["Ga", 0.6667, 0.6667, 0.1622], ["Ga", 0.8333, 1.0, 0.1622], ["Ga", 0.6667, 0.1667, 0.1622], ["Ga", 0.8333, 0.5, 0.1622], ["Ga", 0.0, 0.8333, 0.1622], ["Ga", 1.0, 0.3333, 0.1622], ["N", 0.0, 0.5, 0.1756], ["N", 0.1667, 0.8333, 0.1756], ["N", 0.0, 0.0, 0.1756], ["N", 0.1667, 0.3333, 0.1756], ["N", 0.3333, 0.6667, 0.1756], ["N", 0.3333, 0.1667, 0.1756], ["N", 0.5, 0.5, 0.1756], ["N", 0.6667, 0.8333, 0.1756], ["N", 0.5, 0.0, 0.1756], ["N", 0.6667, 0.3333, 0.1756], ["N", 0.8333, 0.6667, 0.1756], ["N", 0.8333, 0.1667, 0.1756], ["Ga", 0.0, 0.5, 0.2163], ["Ga", 0.1667, 0.8333, 0.2163], ["Ga", 0.0, 0.0, 0.2163], ["Ga", 0.1667, 0.3333, 0.2163], ["Ga", 0.3333, 0.6667, 0.2163], ["Ga", 0.3333, 0.1667, 0.2163], ["Ga", 0.5, 0.5, 0.2163], ["Ga", 0.6667, 0.8333, 0.2163], ["Ga", 0.5, 0.0, 0.2163], ["Ga", 0.6667, 0.3333, 0.2163], ["Ga", 0.8333, 0.6667, 0.2163], ["Ga", 0.8333, 0.1667, 0.2163], ["N", 0.1667, 0.6667, 0.2297], ["N", 0.3333, 1.0, 0.2297], ["N", 0.1667, 0.1667, 0.2297], ["N", 0.3333, 0.5, 0.2297], ["N", 0.5, 0.8333, 0.2297], ["N", 0.5, 0.3333, 0.2297], ["N", 0.6667, 0.6667, 0.2297], ["N", 0.8333, 1.0, 0.2297], ["N", 0.6667, 0.1667, 0.2297], ["N", 0.8333, 0.5, 0.2297], ["N", 0.0, 0.8333, 0.2297], ["N", 1.0, 0.3333, 0.2297], ["H", 0.3333, 1.0, 0.2509], ["H", 0.1667, 0.1667, 0.2509], ["H", 0.3333, 0.5, 0.2509], ["H", 0.5, 0.8333, 0.2509], ["H", 0.6667, 0.6667, 0.2509], ["H", 0.6667, 0.1667, 0.2509], ["H", 0.8333, 0.5, 0.2509], ["H", 0.0, 0.8333, 0.2509], ["H", 1.0, 0.3333, 0.2509], ["O", 0.8087, 0.9399, 0.8591], ["O", 0.1455, 0.8894, 0.9654], ["O", 0.125, 0.4735, 0.7174], ["O", 0.7631, 0.6347, 0.6827], ["Ge", 0.8159, 0.5077, 0.8017], ["O", 0.2924, 0.5939, 0.8488], ["Ge", 0.5191, 0.8581, 0.7074], ["Ge", 0.1641, 0.6743, 0.6408], ["O", 0.3998, 0.4803, 0.8077], ["O", 0.8079, 0.4048, 0.8298], ["O", 0.4841, 0.8336, 0.9091], ["O", 0.5585, 0.9836, 0.623], ["O", 0.0021, 0.9376, 0.9019], ["O", 0.8012, 0.8351, 0.8056], ["Ge", 0.1103, 0.0929, 0.8819], ["O", 0.8344, 0.7118, 0.8591], ["Ge", 0.0946, 0.371, 0.6424], ["Ge", 0.0536, 0.541, 0.6922], ["O", 0.611, 0.1909, 0.6657], ["O", 0.1606, 0.8038, 0.6217], ["O", 0.5589, 0.5141, 0.962], ["O", 0.3799, 0.7263, 0.7249], ["O", 0.2063, 0.0562, 0.8582], ["Ge", 0.2185, 0.5015, 0.9379], ["Ge", 0.8813, 0.1142, 0.8476], ["O", 0.8235, 0.4396, 0.769], ["O", 0.0316, 0.1844, 0.8691], ["Ge", 0.6922, 0.6784, 0.9468], ["Ga", 0.8108, 0.1335, 0.7848], ["Ge", 0.2222, 0.0895, 0.6963], ["O", 0.2154, 0.657, 0.6743], ["O", 0.8148, 0.6382, 0.624], ["O", 0.9824, 0.3555, 0.671], ["Ge", 0.6921, 0.1193, 0.6432], ["O", 0.2459, 0.4292, 0.6623], ["O", 0.6505, 0.3214, 0.9613], ["Ge", 0.8935, 0.1972, 0.6932], ["O", 0.2087, 0.7706, 0.9161], ["O", 0.3433, 0.6997, 0.6238], ["Ga", 0.6306, 0.6665, 0.6957], ["Ge", 0.118, 0.7407, 0.7863], ["O", 0.098, 0.4814, 0.913], ["O", 0.2524, 0.3963, 0.7519], ["O", 0.4618, 0.3468, 0.6651], ["O", 0.3314, 0.6586, 0.9604], ["O", 0.7889, 0.2427, 0.7123], ["O", 0.6695, 0.1512, 0.7996], ["O", 0.294, 0.2296, 0.7192], ["Ga", 0.3798, 0.0819, 0.8627], ["O", 0.9627, 0.3003, 0.7602], ["O", 0.6372, 0.7938, 0.9615], ["O", 0.5102, 0.6365, 0.663], ["O", 0.9305, 0.1579, 0.8135], ["Ge", 0.5382, 0.5189, 0.7845], ["O", 0.9698, 0.9742, 0.6193], ["Ga", 0.4925, 0.8228, 0.9458], ["O", 0.5249, 0.2002, 0.8429], ["Ge", 0.3703, 0.8921, 0.8998], ["Ge", 0.8793, 0.7655, 0.893], ["O", 0.5797, 0.3084, 0.7151], ["O", 0.1216, 0.9474, 0.717], ["O", 0.0264, 0.5787, 0.962], ["Ge", 0.4184, 0.5475, 0.841], ["O", 0.0948, 0.2591, 0.6182], ["O", 0.1423, 0.3653, 0.9618], ["O", 0.3886, 0.4122, 0.8643], ["Ge", 0.6121, 0.1799, 0.7041], ["O", 0.0293, 0.8578, 0.6627], ["O", 0.5246, 0.0135, 0.7181], ["O", 0.136, 0.1295, 0.6697], ["O", 0.5756, 0.6961, 0.8477], ["O", 0.3548, 0.2296, 0.9628], ["O", 0.1559, 0.8983, 0.7712], ["O", 0.4158, 0.44, 0.6164], ["O", 0.9807, 0.5945, 0.661], ["O", 0.8464, 0.7161, 0.964], ["O", 0.4978, 0.8743, 0.6707], ["O", 0.5789, 0.6653, 0.7649], ["O", 0.2564, 0.7818, 0.8096], ["Ge", 0.4622, 0.3574, 0.7281], ["O", 0.4116, 0.064, 0.9005], ["Ge", 0.4402, 0.1929, 0.6487], ["O", 0.8204, 0.2318, 0.62], ["O", 0.6628, 0.8325, 0.7088], ["Ge", 0.2422, 0.7179, 0.8428], ["Ga", 0.0591, 0.738, 0.9433], ["O", 0.3491, 0.877, 0.8624], ["Ge", 0.0865, 0.2513, 0.7464], ["O", 0.7529, 0.9948, 0.7605], ["Ga", 0.0734, 0.6108, 0.8951], ["Ge", 0.6857, 0.2243, 0.8322], ["Ge", 0.7526, 0.7891, 0.8389], ["Ge", 0.5094, 0.7841, 0.6421], ["O", 0.9351, 0.5305, 0.7177], ["O", 0.0847, 0.5057, 0.6218], ["O", 0.7179, 0.7082, 0.9119], ["O", 0.0097, 0.1748, 0.713], ["Ge", 0.8869, 0.6888, 0.6569], ["O", 0.4747, 0.5127, 0.7132], ["O", 0.7878, 0.0763, 0.6675], ["O", 0.362, 0.5063, 0.9208], ["O", 0.4951, 0.3734, 0.7634], ["O", 0.5354, 0.2236, 0.6171], ["O", 0.2221, 0.2139, 0.9072], ["Ge", 0.5138, 0.3336, 0.9467], ["Ga", 0.7464, 0.833, 0.769], ["Ge", 0.41, 0.4602, 0.6515], ["O", 0.8795, 0.8131, 0.7496], ["O", 0.0801, 0.6443, 0.859], ["Ge", 0.3631, 0.3775, 0.8994], ["O", 0.0799, 0.1068, 0.7626], ["O", 0.7603, 0.1655, 0.8578], ["Ge", 0.9721, 0.4679, 0.7496], ["O", 0.2749, 0.1075, 0.6255], ["O", 0.9441, 0.664, 0.9108], ["O", 0.3501, 0.0718, 0.6767], ["O", 0.6722, 0.5319, 0.8061], ["O", 0.1188, 0.611, 0.7651], ["Ga", 0.3131, 0.5435, 0.7283], ["O", 0.5137, 0.3727, 0.9121], ["Ge", 0.0512, 0.9422, 0.7505], ["O", 0.5181, 0.9774, 0.9629], ["O", 0.965, 0.6717, 0.8057], ["O", 0.6455, 0.7998, 0.6219], ["Ge", 0.0993, 0.0109, 0.6425]]}, "definitions": "The barrier for holes is the channel's valence edge less the insulator's, and that for electrons is the insulator's conduction edge less the channel's. By our own rule, the glass's valence edge passes over one filled level for every 20 anions, which in oxides usually puts it 0.2 to 0.7 eV under the highest, and with nitrogen can put it further. Its conduction edge passes over up to as many empty levels that are spread over fewer than ten atoms.", "run_times": ["r²SCAN and HSE06 on the channel's crystal (4 atoms): 11 s on 16 vCPUs (Intel Xeon).", "melt, quench and vibrations of the glass with PET-MAD, 6 runs (116 atoms): 2,028 to 2,430 s each on 4 vCPUs (AMD EPYC).", "r²SCAN relaxation of the glass in the DFT code, 6 runs (116 atoms): 195 to 806 s each on 16 vCPUs (Intel Xeon).", "levels of the glass in the DFT code, once with HSE06 and twice with dielectric-dependent PBE0, 6 runs (116 atoms): 543 to 929 s each on 16 vCPUs (AMD EPYC, Intel Xeon).", "melt and quench of the insulator on the channel with PET-MAD, 10 runs (293 atoms): 1,124 to 2,746 s each on 16 vCPUs (AMD EPYC).", "r²SCAN relaxation of the stack in the DFT code, 10 runs (383 atoms): 387 to 707 s each on 16 vCPUs (Intel Xeon)."]}